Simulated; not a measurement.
{"material": "amorphous Al₀.₉Sc₀.₁O₁.₅ on Ge", "family": "amorphous insulators on silicon, germanium and other cubic channels", "design": {"channel": "Ge", "host": "Al", "guest": "Sc", "share": 0.1, "nitrogen": 0}, "what": "one periodic stack of amorphous Al₀.₉Sc₀.₁O₁.₅ and Ge(001), with two interfaces", "formula": "Al54Sc6Ge88O106", "method": "A stack is periodic, with two abrupt interfaces on Ge(001), and has no native oxide, interlayer, hydrogen or fixed charge. The insulator has just enough extra anions to take the electrons of the faces' cut bonds. The insulator was melted and quenched between the faces by the learned potential PET-MAD, with every mass set to 25 u, under restraints that keep the channel whole, its back bonds free of anions, the anions apart and the film unpolarised. Then r²SCAN relaxed it for up to about eight steps at one k-point, with the channel's inner planes held, and lined up the two sides by the potentials at their atoms. The insulator's edges are medians over 6 cells of the glass alone, which PET-MAD quenched and r²SCAN relaxed. They are from PBE0 with 1/ε∞ of exact exchange, in one snapshot of PET-MAD's zero-point and 300 K vibrations. The channel's edges are HSE06's at r²SCAN's lattice, with the valence edge raised as spin–orbit coupling raises r²SCAN's. The code is our DFT code, but for the channel's lattice and spin–orbit shift and the glass's ε∞, which are VASP's.", "check_against_measurements": {"summary": "This method failed its check, against internal photoemission from one group on 12 channels and photoemission from seven groups on silicon. Between channels, a change in the insulator's conduction edge over the channel's valence edge was 0.68 eV off (root mean square), where 0.5 was allowed and predicting no change gives 0.70. A change of insulator was 0.69 eV off for electrons, against 0.64, and 0.87 for holes, against 0.92. Without silica, both were about twice as far off as predicting no change. Against internal photoemission, the conduction edges of insulators other than silica lay 0.5 eV too low on silicon, on average, and 0.5 eV too high on germanium. Barriers for holes were 0.7 eV too high on average, and Al₂O₃'s and HfO₂'s on silicon 0.9 to 2.3 eV too high. Nine of the alloy channels weren't compared, SiGe among them. The channel's gap, which the barrier for electrons subtracts, is unchecked, as are the density, the permittivity and the bonds.", "properties": {}}, "caveats": ["The potential feels no long-range field, and it sets where the ions near the interface end up, and so the interface's dipole. Melting eight pairs again in r²SCAN moved their mean barriers by up to 0.7 eV, and the standard errors leave that out.", "A stack has a gap if r²SCAN gives it over 0.3 eV at its one k-point. The others are averaged in, and the mean is unsound if they are the majority.", "By our own rule, a cell is partly crystallised if its cations' strongest Bragg peak is over half a perfect crystal's. Glassy ones have 0.15 to 0.4 of it, and some lie between.", "The hybrid's gaps of these glasses can miss those of real films by about 2 eV either way. Silica's is 9.9 eV against a measured 8.9 (Afanas'ev and Stesmans, 2000)."], "against_photoemission": "This very pair wasn't compared. In the check's Al₂O₃ on Ge, the insulator's conduction edge over the channel's valence edge is 0.58 eV above one group's measured value, and the barrier for holes is 0.48 eV above what follows from that group's gap of the insulator. This design may miss by another amount.", "this_stack": {"electron_barrier_ev": 2.794, "hole_barrier_ev": 3.589, "r2scan_gap_at_one_k_point_ev": 0.812}, "mean_of_all_stacks": {"electron_barrier_ev": 2.637, "hole_barrier_ev": 3.746, "percent_with_a_gap": 90.0}, "partly_crystallised": false, "strongest_bragg_peak_of_the_cations": 0.281, "mean_atom_of_the_channel_faces": {"bonds_to_insulator_anions": 2.062, "bonds_to_insulator_cations": 0.125, "bonds_along_the_face": 0.0, "share_with_under_four_bonds": 0.0}, "largest_force_left_ev_angstrom": 0.08, "quench_ps": 13.8, "structure_from_learned_potential": {"lattice_angstrom": [[11.361, 0.0, 0.0], [0.0, 11.361, 0.0], [0.0, 0.0, 31.891]], "sites_fractional": [["Ge", 0.0082, 0.0175, 0.4439], ["Ge", 0.2374, 0.2039, 0.4491], ["Ge", 0.9576, 0.4537, 0.4453], ["Ge", 0.2337, 0.7365, 0.4642], ["Ge", 0.5561, 0.0364, 0.4393], ["Ge", 0.7515, 0.2461, 0.4335], ["Ge", 0.5078, 0.518, 0.4395], ["Ge", 0.7445, 0.7266, 0.4492], ["Ge", 0.1305, 0.3646, 0.4072], ["Ge", 0.3805, 0.1132, 0.4012], ["Ge", 0.1228, 0.8619, 0.4086], ["Ge", 0.3624, 0.6446, 0.4056], ["Ge", 0.6174, 0.3739, 0.3962], ["Ge", 0.8865, 0.1252, 0.3943], ["Ge", 0.6413, 0.8723, 0.4006], ["Ge", 0.8734, 0.6136, 0.4016], ["Ge", 0.009, 0.257, 0.3553], ["Ge", 0.2472, 0.9884, 0.3593], ["Ge", 1.0, 0.7468, 0.3593], ["Ge", 0.2497, 0.5013, 0.3607], ["Ge", 0.4915, 0.2458, 0.3553], ["Ge", 0.7561, 0.9989, 0.3545], ["Ge", 0.5009, 0.7538, 0.3582], ["Ge", 0.7472, 0.4999, 0.355], ["Ge", 0.125, 0.125, 0.3117], ["Ge", 0.375, 0.375, 0.3117], ["Ge", 0.125, 0.625, 0.3117], ["Ge", 0.375, 0.875, 0.3117], ["Ge", 0.625, 0.125, 0.3117], ["Ge", 0.875, 0.375, 0.3117], ["Ge", 0.625, 0.625, 0.3117], ["Ge", 0.875, 0.875, 0.3117], ["Ge", 0.0, 0.0, 0.2672], ["Ge", 0.25, 0.25, 0.2672], ["Ge", 0.0, 0.5, 0.2672], ["Ge", 0.25, 0.75, 0.2672], ["Ge", 0.5, 0.0, 0.2672], ["Ge", 0.75, 0.25, 0.2672], ["Ge", 0.5, 0.5, 0.2672], ["Ge", 0.75, 0.75, 0.2672], ["Ge", 0.125, 0.375, 0.2226], ["Ge", 0.375, 0.125, 0.2226], ["Ge", 0.125, 0.875, 0.2226], ["Ge", 0.375, 0.625, 0.2226], ["Ge", 0.625, 0.375, 0.2226], ["Ge", 0.875, 0.125, 0.2226], ["Ge", 0.625, 0.875, 0.2226], ["Ge", 0.875, 0.625, 0.2226], ["Ge", 0.0, 0.25, 0.1781], ["Ge", 0.25, 0.0, 0.1781], ["Ge", 0.0, 0.75, 0.1781], ["Ge", 0.25, 0.5, 0.1781], ["Ge", 0.5, 0.25, 0.1781], ["Ge", 0.75, 0.0, 0.1781], ["Ge", 0.5, 0.75, 0.1781], ["Ge", 0.75, 0.5, 0.1781], ["Ge", 0.125, 0.125, 0.1336], ["Ge", 0.375, 0.375, 0.1336], ["Ge", 0.125, 0.625, 0.1336], ["Ge", 0.375, 0.875, 0.1336], ["Ge", 0.625, 0.125, 0.1336], ["Ge", 0.875, 0.375, 0.1336], ["Ge", 0.625, 0.625, 0.1336], ["Ge", 0.875, 0.875, 0.1336], ["Ge", 0.9963, 0.004, 0.0862], ["Ge", 0.2512, 0.2572, 0.0901], ["Ge", 0.9916, 0.5074, 0.0892], ["Ge", 0.2526, 0.754, 0.0845], ["Ge", 0.5056, 0.9938, 0.0878], ["Ge", 0.7462, 0.2599, 0.0878], ["Ge", 0.4879, 0.5087, 0.0872], ["Ge", 0.7598, 0.7485, 0.0888], ["Ge", 0.1361, 0.4014, 0.0483], ["Ge", 0.3843, 0.1341, 0.0492], ["Ge", 0.1275, 0.8848, 0.0403], ["Ge", 0.3807, 0.6365, 0.0344], ["Ge", 0.6206, 0.394, 0.0446], ["Ge", 0.8774, 0.1431, 0.0421], ["Ge", 0.6481, 0.878, 0.0423], ["Ge", 0.894, 0.6475, 0.0406], ["Ge", 0.0364, 0.2571, 0.0058], ["Ge", 0.24, 0.044, 0.004], ["Ge", 0.0224, 0.7742, 0.9849], ["Ge", 0.2166, 0.5425, 0.9922], ["Ge", 0.5193, 0.2411, 0.0034], ["Ge", 0.7352, 0.0396, 0.9964], ["Ge", 0.5514, 0.7389, 0.993], ["Ge", 0.7427, 0.5297, 0.0023], ["O", 0.4051, 0.037, 0.5525], ["Al", 0.8897, 0.8895, 0.924], ["Al", 0.3003, 0.1611, 0.7644], ["O", 0.5959, 0.3324, 0.7348], ["O", 0.4361, 0.2826, 0.9575], ["O", 0.1202, 0.6516, 0.9692], ["Al", 0.6654, 0.3561, 0.6793], ["O", 0.8691, 0.7273, 0.5949], ["O", 0.5923, 0.2074, 0.6735], ["O", 0.3163, 0.5554, 0.7633], ["O", 0.9021, 0.5439, 0.9191], ["O", 0.8073, 0.679, 0.7226], ["O", 0.4635, 0.5295, 0.701], ["Al", 0.5904, 0.3223, 0.5784], ["Al", 0.0273, 0.0176, 0.842], ["Al", 0.2566, 0.8419, 0.6521], ["Al", 0.4382, 0.9321, 0.6004], ["Al", 0.6883, 0.0828, 0.821], ["O", 0.2979, 0.9722, 0.6227], ["Al", 0.5208, 0.7017, 0.5848], ["Al", 0.933, 0.0236, 0.6573], ["O", 0.2485, 0.4561, 0.9477], ["O", 0.3929, 0.7715, 0.6231], ["Al", 0.4713, 0.2393, 0.7115], ["O", 0.3188, 0.2274, 0.4946], ["O", 0.9759, 0.4997, 0.4974], ["Al", 0.183, 0.08, 0.6191], ["Al", 0.4035, 0.6798, 0.886], ["O", 0.7206, 0.5955, 0.8618], ["Al", 0.8938, 0.7961, 0.7057], ["O", 0.2236, 0.794, 0.777], ["O", 0.3983, 0.5951, 0.5695], ["O", 0.9767, 0.0579, 0.7124], ["O", 0.961, 0.94, 0.7995], ["Al", 0.3633, 0.1626, 0.917], ["O", 0.0918, 0.4011, 0.8737], ["Sc", 0.7731, 0.302, 0.7574], ["O", 0.1895, 0.6146, 0.4938], ["O", 0.7461, 0.3657, 0.8219], ["O", 0.1676, 0.7587, 0.6152], ["O", 0.2862, 0.6669, 0.8511], ["Sc", 0.156, 0.7894, 0.889], ["O", 0.6344, 0.41, 0.906], ["Al", 0.8832, 0.8781, 0.5216], ["O", 0.889, 0.8723, 0.6588], ["Al", 0.2485, 0.9286, 0.8035], ["Sc", 0.9931, 0.4792, 0.6198], ["Al", 0.24, 0.3986, 0.7577], ["O", 0.3026, 0.2038, 0.8185], ["O", 0.4398, 0.3178, 0.5603], ["O", 0.8013, 0.0246, 0.945], ["O", 0.8491, 0.2837, 0.9064], ["Sc", 0.8624, 0.3685, 0.5368], ["Al", 0.214, 0.3069, 0.6792], ["O", 0.801, 0.899, 0.7359], ["Al", 0.8763, 0.6406, 0.8793], ["Al", 0.5082, 0.4306, 0.7709], ["Al", 0.898, 0.404, 0.9375], ["O", 0.7926, 0.0684, 0.6332], ["Al", 0.6157, 0.5778, 0.9034], ["O", 0.5383, 0.1292, 0.817], ["O", 0.7205, 0.1574, 0.8676], ["O", 0.3275, 0.7934, 0.9149], ["O", 0.4931, 0.8348, 0.5584], ["Al", 0.7582, 0.521, 0.8079], ["O", 0.15, 0.382, 0.8019], ["O", 0.3203, 0.0359, 0.9546], ["O", 0.5197, 0.855, 0.9587], ["O", 0.5007, 0.3933, 0.8228], ["Al", 0.6867, 0.7822, 0.8536], ["O", 0.1867, 0.1523, 0.6673], ["Al", 0.1417, 0.0747, 0.7137], ["O", 0.5728, 0.9695, 0.6259], ["Al", 0.4053, 0.918, 0.9313], ["O", 0.6335, 0.619, 0.5544], ["Al", 0.3802, 0.4588, 0.5405], ["Al", 0.8874, 0.0116, 0.7583], ["O", 0.9045, 0.9775, 0.4803], ["O", 0.0521, 0.8559, 0.9345], ["O", 0.6492, 0.1522, 0.4597], ["O", 0.8733, 0.8138, 0.974], ["O", 0.643, 0.6191, 0.9621], ["Al", 0.7879, 0.1033, 0.5747], ["O", 0.69, 0.5138, 0.6867], ["O", 0.3192, 0.5405, 0.643], ["O", 0.8417, 0.3478, 0.4648], ["O", 0.0176, 0.8308, 0.5405], ["O", 0.7919, 0.9519, 0.5609], ["Al", 0.1048, 0.5197, 0.5292], ["O", 0.0538, 0.1637, 0.834], ["O", 0.0308, 0.3353, 0.9553], ["O", 0.6206, 0.1387, 0.9804], ["Al", 0.1553, 0.3593, 0.9217], ["O", 0.386, 0.3341, 0.7554], ["O", 0.6689, 0.3884, 0.5356], ["Sc", 0.9688, 0.7353, 0.8012], ["O", 0.8382, 0.4677, 0.7596], ["O", 0.6422, 0.9359, 0.8378], ["Al", 0.5952, 0.6024, 0.7188], ["Al", 0.7139, 0.7779, 0.7535], ["Al", 0.3051, 0.5732, 0.7036], ["O", 0.4139, 0.114, 0.7326], ["O", 0.2024, 0.0337, 0.7653], ["O", 0.3122, 0.8368, 0.4944], ["O", 0.1361, 0.3617, 0.6327], ["O", 0.0779, 0.5949, 0.577], ["O", 0.9474, 0.5459, 0.6716], ["Al", 0.29, 0.6542, 0.6074], ["O", 0.0271, 0.3781, 0.5603], ["Al", 0.1644, 0.2636, 0.8432], ["O", 0.7651, 0.7451, 0.8044], ["Al", 0.4922, 0.9936, 0.8425], ["Al", 0.4804, 0.3843, 0.9145], ["O", 0.6181, 0.5452, 0.772], ["O", 0.3764, 0.3106, 0.6711], ["Sc", 0.7515, 0.8636, 0.6161], ["O", 0.8089, 0.4038, 0.9814], ["Al", 0.8369, 0.5243, 0.708], ["O", 0.8296, 0.4843, 0.5894], ["Al", 0.0538, 0.4854, 0.8277], ["O", 0.0076, 0.7289, 0.8627], ["O", 0.1575, 0.9294, 0.8492], ["O", 0.2565, 0.7199, 0.6939], ["Al", 0.1575, 0.3244, 0.5803], ["Al", 0.2485, 0.6515, 0.7988], ["O", 0.3919, 0.9176, 0.816], ["O", 0.7969, 0.7636, 0.4978], ["Al", 0.029, 0.7437, 0.5838], ["O", 0.4399, 0.0283, 0.8934], ["O", 0.7858, 0.1181, 0.7792], ["O", 0.227, 0.1857, 0.5786], ["O", 0.1905, 0.2411, 0.7345], ["O", 0.0363, 0.0396, 0.6186], ["O", 0.9273, 0.0111, 0.8851], ["O", 0.4729, 0.4869, 0.496], ["Al", 0.6208, 0.521, 0.5143], ["O", 0.1178, 0.1139, 0.4657], ["O", 0.2068, 0.4496, 0.7068], ["Al", 0.8359, 0.1261, 0.9032], ["O", 0.8612, 0.2056, 0.5472], ["O", 0.643, 0.5937, 0.464], ["O", 0.5328, 0.9544, 0.4833], ["O", 0.175, 0.9247, 0.6921], ["O", 0.584, 0.7511, 0.7287], ["O", 0.227, 0.2345, 0.8999], ["O", 0.6472, 0.1801, 0.5877], ["O", 0.804, 0.7892, 0.8912], ["O", 0.1387, 0.1517, 0.9861], ["O", 0.2319, 0.4261, 0.5444], ["Al", 0.3543, 0.1825, 0.5453], ["Al", 0.4481, 0.2541, 0.8299], ["Al", 0.4376, 0.4437, 0.6535], ["O", 0.1008, 0.6089, 0.7982], ["Al", 0.7234, 0.3177, 0.873], ["Al", 0.7554, 0.6202, 0.5925], ["O", 0.8076, 0.32, 0.6966], ["O", 0.5725, 0.4009, 0.6278], ["O", 0.6487, 0.7167, 0.6196], ["O", 0.4568, 0.5407, 0.9076], ["Al", 0.6357, 0.105, 0.6375], ["O", 0.5523, 0.725, 0.8781], ["Al", 0.4272, 0.913, 0.5174], ["O", 0.9092, 0.5542, 0.8296], ["O", 0.4481, 0.26, 0.8843], ["O", 0.018, 0.7744, 0.7357], ["Al", 0.1645, 0.8041, 0.7267]]}, "structure_after_r2scan": {"lattice_angstrom": [[11.361, 0.0, 0.0], [0.0, 11.361, 0.0], [0.0, 0.0, 31.891]], "sites_fractional": [["Ge", 0.0048, 0.0158, 0.4444], ["Ge", 0.233, 0.2005, 0.4491], ["Ge", 0.9561, 0.448, 0.4463], ["Ge", 0.2375, 0.7425, 0.4596], ["Ge", 0.5552, 0.0331, 0.4413], ["Ge", 0.747, 0.2453, 0.4338], ["Ge", 0.5046, 0.5149, 0.4392], ["Ge", 0.7395, 0.7211, 0.4493], ["Ge", 0.1274, 0.3613, 0.4077], ["Ge", 0.379, 0.1106, 0.4025], ["Ge", 0.1178, 0.8626, 0.4079], ["Ge", 0.3641, 0.6425, 0.4043], ["Ge", 0.6142, 0.3719, 0.3963], ["Ge", 0.8835, 0.1244, 0.3953], ["Ge", 0.6393, 0.8716, 0.4014], ["Ge", 0.8712, 0.6097, 0.403], ["Ge", 0.0067, 0.2546, 0.355], ["Ge", 0.2464, 0.9877, 0.3589], ["Ge", 0.9971, 0.7441, 0.3587], ["Ge", 0.2477, 0.4991, 0.36], ["Ge", 0.4892, 0.2428, 0.3552], ["Ge", 0.7549, 0.9974, 0.3545], ["Ge", 0.5018, 0.7539, 0.3574], ["Ge", 0.7454, 0.4983, 0.3551], ["Ge", 0.125, 0.125, 0.3117], ["Ge", 0.375, 0.375, 0.3117], ["Ge", 0.125, 0.625, 0.3117], ["Ge", 0.375, 0.875, 0.3117], ["Ge", 0.625, 0.125, 0.3117], ["Ge", 0.875, 0.375, 0.3117], ["Ge", 0.625, 0.625, 0.3117], ["Ge", 0.875, 0.875, 0.3117], ["Ge", 0.0, 0.0, 0.2672], ["Ge", 0.25, 0.25, 0.2672], ["Ge", 0.0, 0.5, 0.2672], ["Ge", 0.25, 0.75, 0.2672], ["Ge", 0.5, 0.0, 0.2672], ["Ge", 0.75, 0.25, 0.2672], ["Ge", 0.5, 0.5, 0.2672], ["Ge", 0.75, 0.75, 0.2672], ["Ge", 0.125, 0.375, 0.2226], ["Ge", 0.375, 0.125, 0.2226], ["Ge", 0.125, 0.875, 0.2226], ["Ge", 0.375, 0.625, 0.2226], ["Ge", 0.625, 0.375, 0.2226], ["Ge", 0.875, 0.125, 0.2226], ["Ge", 0.625, 0.875, 0.2226], ["Ge", 0.875, 0.625, 0.2226], ["Ge", 0.0, 0.25, 0.1781], ["Ge", 0.25, 0.0, 0.1781], ["Ge", 0.0, 0.75, 0.1781], ["Ge", 0.25, 0.5, 0.1781], ["Ge", 0.5, 0.25, 0.1781], ["Ge", 0.75, 0.0, 0.1781], ["Ge", 0.5, 0.75, 0.1781], ["Ge", 0.75, 0.5, 0.1781], ["Ge", 0.125, 0.125, 0.1336], ["Ge", 0.375, 0.375, 0.1336], ["Ge", 0.125, 0.625, 0.1336], ["Ge", 0.375, 0.875, 0.1336], ["Ge", 0.625, 0.125, 0.1336], ["Ge", 0.875, 0.375, 0.1336], ["Ge", 0.625, 0.625, 0.1336], ["Ge", 0.875, 0.875, 0.1336], ["Ge", 0.9959, 0.0033, 0.0868], ["Ge", 0.2503, 0.2564, 0.0908], ["Ge", 0.991, 0.5065, 0.0898], ["Ge", 0.2507, 0.754, 0.085], ["Ge", 0.5051, 0.9915, 0.0885], ["Ge", 0.7449, 0.2587, 0.0882], ["Ge", 0.4865, 0.5072, 0.0881], ["Ge", 0.7586, 0.7489, 0.0888], ["Ge", 0.1303, 0.3944, 0.0488], ["Ge", 0.3786, 0.1281, 0.0503], ["Ge", 0.1201, 0.8784, 0.0403], ["Ge", 0.3751, 0.6306, 0.0353], ["Ge", 0.6133, 0.3873, 0.0454], ["Ge", 0.8716, 0.1377, 0.0425], ["Ge", 0.6431, 0.873, 0.0421], ["Ge", 0.8863, 0.6399, 0.0407], ["Ge", 0.0289, 0.2515, 0.007], ["Ge", 0.2327, 0.0383, 0.0059], ["Ge", 0.0081, 0.7628, 0.9877], ["Ge", 0.2106, 0.5328, 0.9942], ["Ge", 0.5113, 0.2343, 0.0047], ["Ge", 0.729, 0.0331, 0.9979], ["Ge", 0.5442, 0.7323, 0.9942], ["Ge", 0.7337, 0.5218, 0.0034], ["O", 0.3991, 0.0318, 0.5535], ["Al", 0.8763, 0.878, 0.9256], ["Al", 0.2908, 0.1513, 0.7649], ["O", 0.5788, 0.3245, 0.735], ["O", 0.4288, 0.2731, 0.9583], ["O", 0.1135, 0.642, 0.9733], ["Al", 0.653, 0.3467, 0.6797], ["O", 0.8607, 0.7167, 0.5958], ["O", 0.5852, 0.1941, 0.675], ["O", 0.3091, 0.5388, 0.7656], ["O", 0.893, 0.5361, 0.9196], ["O", 0.8029, 0.6655, 0.7255], ["O", 0.4519, 0.5142, 0.7042], ["Al", 0.5804, 0.3133, 0.5788], ["Al", 0.0143, 0.0045, 0.8428], ["Al", 0.248, 0.8316, 0.6522], ["Al", 0.4286, 0.9235, 0.6004], ["Al", 0.677, 0.0734, 0.8214], ["O", 0.2875, 0.9618, 0.6223], ["Al", 0.5118, 0.6931, 0.5845], ["Al", 0.9246, 0.011, 0.6568], ["O", 0.2401, 0.4459, 0.9496], ["O", 0.3847, 0.7617, 0.6241], ["Al", 0.462, 0.2252, 0.7119], ["O", 0.3128, 0.2244, 0.4954], ["O", 0.9825, 0.4831, 0.4994], ["Al", 0.1731, 0.0705, 0.6181], ["Al", 0.3919, 0.671, 0.8871], ["O", 0.7086, 0.584, 0.8622], ["Al", 0.8862, 0.7824, 0.7059], ["O", 0.2163, 0.7814, 0.778], ["O", 0.3878, 0.585, 0.5699], ["O", 0.967, 0.0467, 0.7121], ["O", 0.9488, 0.9305, 0.7996], ["Al", 0.3542, 0.1546, 0.9181], ["O", 0.0839, 0.3933, 0.8745], ["Sc", 0.755, 0.2919, 0.7583], ["O", 0.1907, 0.6235, 0.4912], ["O", 0.7283, 0.353, 0.8229], ["O", 0.1589, 0.744, 0.6161], ["O", 0.2738, 0.6542, 0.8525], ["Sc", 0.1419, 0.7759, 0.889], ["O", 0.6236, 0.4004, 0.907], ["Al", 0.8781, 0.8712, 0.5214], ["O", 0.881, 0.8601, 0.6593], ["Al", 0.238, 0.9173, 0.8042], ["Sc", 0.9818, 0.467, 0.619], ["Al", 0.2233, 0.3815, 0.7582], ["O", 0.2892, 0.1916, 0.8199], ["O", 0.4279, 0.3121, 0.5616], ["O", 0.7911, 0.018, 0.9462], ["O", 0.8381, 0.2739, 0.9077], ["Sc", 0.8547, 0.3563, 0.5372], ["Al", 0.2045, 0.2966, 0.6785], ["O", 0.7929, 0.8861, 0.7359], ["Al", 0.8635, 0.6301, 0.8789], ["Al", 0.4831, 0.4271, 0.7705], ["Al", 0.8891, 0.3957, 0.9378], ["O", 0.7839, 0.0566, 0.6327], ["Al", 0.6043, 0.5691, 0.904], ["O", 0.5271, 0.1223, 0.8184], ["O", 0.712, 0.1464, 0.8682], ["O", 0.3146, 0.7845, 0.9155], ["O", 0.4802, 0.8257, 0.5583], ["Al", 0.7424, 0.5073, 0.8087], ["O", 0.1311, 0.3657, 0.8019], ["O", 0.3105, 0.0286, 0.9562], ["O", 0.5061, 0.8465, 0.9602], ["O", 0.4782, 0.3897, 0.823], ["Al", 0.6748, 0.7749, 0.8545], ["O", 0.1753, 0.1428, 0.6665], ["Al", 0.1326, 0.0654, 0.7136], ["O", 0.5634, 0.9594, 0.626], ["Al", 0.3922, 0.9092, 0.9321], ["O", 0.6237, 0.6109, 0.5543], ["Al", 0.3684, 0.4497, 0.5397], ["Al", 0.8763, 0.0012, 0.7579], ["O", 0.9022, 0.9712, 0.4807], ["O", 0.0367, 0.8354, 0.9354], ["O", 0.6457, 0.1521, 0.4604], ["O", 0.8598, 0.8142, 0.9776], ["O", 0.633, 0.6119, 0.9633], ["Al", 0.775, 0.0927, 0.5733], ["O", 0.6776, 0.5049, 0.6877], ["O", 0.3139, 0.5313, 0.6448], ["O", 0.8365, 0.3479, 0.4654], ["O", 0.0101, 0.8202, 0.5411], ["O", 0.784, 0.9408, 0.5608], ["Al", 0.1093, 0.534, 0.5253], ["O", 0.0404, 0.1517, 0.8379], ["O", 0.022, 0.3276, 0.9562], ["O", 0.6137, 0.1321, 0.9831], ["Al", 0.1466, 0.3514, 0.9225], ["O", 0.3689, 0.3163, 0.7571], ["O", 0.6573, 0.3799, 0.5364], ["Sc", 0.9555, 0.7231, 0.7998], ["O", 0.8226, 0.4549, 0.761], ["O", 0.63, 0.928, 0.8392], ["Al", 0.5843, 0.5908, 0.7203], ["Al", 0.7049, 0.7669, 0.7541], ["Al", 0.2939, 0.5606, 0.7045], ["O", 0.4032, 0.1009, 0.7333], ["O", 0.1925, 0.0221, 0.7659], ["O", 0.3114, 0.8455, 0.4901], ["O", 0.1371, 0.3588, 0.6325], ["O", 0.0656, 0.5839, 0.5751], ["O", 0.9355, 0.5306, 0.6721], ["Al", 0.2842, 0.6434, 0.6089], ["O", 0.0033, 0.346, 0.5688], ["Al", 0.1522, 0.2514, 0.8446], ["O", 0.7537, 0.7388, 0.8058], ["Al", 0.4809, 0.9868, 0.8438], ["Al", 0.4696, 0.3758, 0.915], ["O", 0.6035, 0.534, 0.7735], ["O", 0.3675, 0.2985, 0.6723], ["Sc", 0.7444, 0.8535, 0.6157], ["O", 0.8028, 0.3977, 0.9825], ["Al", 0.8257, 0.5075, 0.7085], ["O", 0.8177, 0.476, 0.5894], ["Al", 0.0409, 0.4733, 0.8278], ["O", 0.9927, 0.7198, 0.8614], ["O", 0.1448, 0.9169, 0.8497], ["O", 0.248, 0.708, 0.6952], ["Al", 0.1466, 0.317, 0.58], ["Al", 0.2385, 0.6382, 0.7998], ["O", 0.38, 0.9078, 0.8187], ["O", 0.7922, 0.7551, 0.4982], ["Al", 0.0199, 0.7327, 0.5842], ["O", 0.43, 0.0204, 0.895], ["O", 0.7731, 0.1068, 0.7791], ["O", 0.2176, 0.1782, 0.5785], ["O", 0.177, 0.2268, 0.7343], ["O", 0.0282, 0.025, 0.6183], ["O", 0.9161, 0.9966, 0.8863], ["O", 0.4636, 0.4798, 0.4955], ["Al", 0.6117, 0.512, 0.5144], ["O", 0.1132, 0.1123, 0.4667], ["O", 0.1958, 0.4375, 0.708], ["Al", 0.8277, 0.1155, 0.9035], ["O", 0.84, 0.1918, 0.5424], ["O", 0.6376, 0.5873, 0.4648], ["O", 0.5392, 0.9544, 0.4868], ["O", 0.169, 0.9144, 0.6926], ["O", 0.5756, 0.7393, 0.7292], ["O", 0.2169, 0.2253, 0.9014], ["O", 0.6371, 0.1714, 0.5889], ["O", 0.7903, 0.7773, 0.8932], ["O", 0.1311, 0.1457, 0.9884], ["O", 0.2163, 0.4224, 0.5429], ["Al", 0.3452, 0.1756, 0.5457], ["Al", 0.4344, 0.2476, 0.8301], ["Al", 0.4283, 0.4316, 0.6547], ["O", 0.0906, 0.5962, 0.7988], ["Al", 0.7123, 0.3063, 0.8743], ["Al", 0.7454, 0.6114, 0.5924], ["O", 0.7952, 0.315, 0.6979], ["O", 0.5626, 0.3886, 0.6294], ["O", 0.6394, 0.708, 0.6195], ["O", 0.4463, 0.5325, 0.9094], ["Al", 0.6273, 0.094, 0.6379], ["O", 0.5413, 0.7157, 0.8793], ["Al", 0.4251, 0.9116, 0.5172], ["O", 0.8964, 0.5406, 0.83], ["O", 0.4374, 0.2517, 0.8847], ["O", 0.0111, 0.7656, 0.7363], ["Al", 0.158, 0.7949, 0.7276]]}, "definitions": "The barrier for holes is the channel's valence edge less the insulator's, and that for electrons is the insulator's conduction edge less the channel's. By our own rule, the glass's valence edge passes over one filled level for every 20 anions, which in oxides usually puts it 0.2 to 0.7 eV under the highest, and with nitrogen can put it further. Its conduction edge passes over up to as many empty levels that are spread over fewer than ten atoms.", "run_times": ["r²SCAN and HSE06 on the channel's crystal in our DFT code (8 atoms): 44 s on 16 vCPUs (Intel Xeon).", "melt, quench and vibrations of the glass with PET-MAD, 6 runs (125 atoms): 1,288 to 2,532 s each on 4 vCPUs (AMD EPYC, Intel Xeon).", "r²SCAN relaxation of the glass in our DFT code, 6 runs (125 atoms): 91 to 264 s each on 16 vCPUs (AMD EPYC).", "levels of the glass in our DFT code, once with HSE06 and twice with dielectric-dependent PBE0, 6 runs (125 atoms): 146 to 462 s each on 16 vCPUs (AMD EPYC, Intel Xeon).", "melt and quench of the insulator on the channel with PET-MAD, 10 runs (254 atoms): 1,307 to 1,928 s each on 16 vCPUs (AMD EPYC).", "r²SCAN relaxation of the stack in our DFT code, 10 runs (254 atoms): 185 to 404 s each on 16 vCPUs (AMD EPYC, Intel Xeon)."]}